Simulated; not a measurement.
{"formula": "Cu2MnTe2", "space_group": "F-43m", "property": "magnetic ground state among collinear orders", "method": {"name": "r²SCAN", "program": "dft", "known_error": "On insulators without a U in our tests, it told rightly whether a magnet has a net moment or is an antiferromagnet in 124 of 135, missed measured ordered moments by 0.4 μB on average, and gave an order to 9 of 22 that really have none. Its competing phases and elements may have used any of our builds. Put on one zero, their energies agreed within 0.13 meV per atom in nine of ten, but about one magnetic run in fifty ended in another state."}, "notes": ["The moments are spins alone, and a site's is that within a sphere whose radius is about 0.4 of its atom's shortest bond.", "A label such as Cu3 counts that element's sites, in the structure's order.", "The values with spin–orbit coupling rest on a further run, with no atom moved and the spins started along c. All the others leave it out.", "With spin–orbit coupling a gap in r²SCAN is usually too narrow, so it needn't be nearer the real one than the gap without."], "caution": "Some of these results are doubtful; see the notes after them.", "structure": {"cell": {"a": 12.035}, "sites": [["Cu", "4a", 0, 0, 0], ["Cu", "4c", 0.25, 0.25, 0.25], ["Cu", "24f", 0.2484, 0, 0], ["Mn", "16e", 0.6259, 0.6259, 0.6259], ["Te", "16e", 0.3729, 0.3729, 0.3729], ["Te", "16e", 0.8711, 0.8711, 0.8711]], "relaxed_in": "r²SCAN", "starting_structure": "a calculated one from the Materials Project"}, "values": {"magnetic_order": "antiferromagnetic", "kind_of_order_is_decided_in_this_method": true, "net_moment_μB_per_formula_unit": 0.0, "site_moments_μB": {"Cu3": [0.05, -0.05, 0.0], "Mn": [4.25, -4.25]}, "with_spin_orbit": {"sizes_of_spin_moments_μB": {"Mn": 4.25}}, "without_it_on_the_same_k_points": {"sizes_of_spin_moments_μB": {"Mn": 4.25}}, "list_of_orders": [{"order": "the ground state's order (spins opposed in 2/3 of the Mn–Mn pairs at 4.24 Å, 2/3 at 4.29 Å and 1/3 at 7.38 Å)", "energy_meV_per_magnetic_atom": -41}, {"order": "spins opposed in none of the Mn–Mn pairs at 4.24 Å, 2/3 at 4.29 Å and 2/3 at 7.38 Å", "energy_meV_per_magnetic_atom": -38}, {"order": "spins opposed in 2/3 of the Mn–Mn pairs at 4.24 Å, 2/3 at 4.29 Å and 2/3 at 7.38 Å", "energy_meV_per_magnetic_atom": -34}, {"order": "spins opposed in half of the Mn–Mn pairs at 4.24 Å, half at 4.29 Å and half at 7.38 Å", "energy_meV_per_magnetic_atom": -26}, {"order": "parallel spins", "energy_meV_per_magnetic_atom": 0}]}, "ground_state": {"method": "r²SCAN", "program": "dft", "energy_above_hull_meV_per_atom": 39}, "notes_on_the_results": {"notes": ["By their coarse meshes of k-points, the list's energies can be several meV off.", "Spins are opposed in 2/3 of the Mn–Mn pairs at 4.22 Å and in 2/3 at 4.29 Å.", "This is the lowest state found from six collinear starts. The list's distances and energies, per Mn, are from rougher runs with fewer k-points, on the structure relaxed from parallel spins. With the two compared states relaxed and with the full k-points, this state lies 41 meV per Mn below parallel spins. The list leaves out further states, from −23 up.", "In its magnetic order, a distortion strains the crystal by up to 0.3% and shifts atoms by up to 0.01 Å, which is averaged out in the structure that is given.", "The ground state's band edges weren't searched for again with spin–orbit coupling, so its gap with that may be too wide.", "Without a U, the gap in r²SCAN of a compound with moments on an open d shell can be several times too narrow."]}}